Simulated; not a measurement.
{"formula": "GeAs2O4", "space_group": "P2_1/c", "property": "point defect", "of": {"defect": "N on O's site", "site": ["O", "4e", 0.1737, 0.2269, 0.8097]}, "method": {"name": "r²SCAN supercell at one k-point, searched from several starting structures in PBEsol, relaxed in VASP, given its energies by single points in our DFT code, corrected for its size, and set against HSE06's band edges", "program": "VASP 6.6.1 for the supercells' structures, with our DFT code for their energies, our DFT code for the band edges and the permittivity, and pydefect 0.10.1 for the correction", "known_error": "Twenty-four acceptors' levels were 0.26 eV from measured ones on average, and mostly too deep, and localised holes were up to 0.8 eV too deep; formation energies were 0.5 eV off for Schottky and Frenkel pairs, nearly all in halides, and a like calculation of neutral oxygen vacancies was 0.8 eV off. All those tests but the oxygen vacancies' had VASP's energies for the supercells, and not our DFT code's. The cells weren't relaxed again in our DFT code, which would usually change the energies only slightly. A capture's relaxation and emission peak are more sensitive to that."}, "notes": ["The remaining notes are on the crystal's structure and ground state.", "The gap in r²SCAN is typically 20 to 30% too narrow, by our tests."], "caution": "Some of these results are doubtful; see the notes after them.", "values": {"host_band_gap_eV": 3.98, "stable_charges": null, "transition_levels": [{"charges": "+1/0", "above_valence_band_eV": null, "below_conduction_band_eV": null}, {"charges": "0/-1", "above_valence_band_eV": null, "below_conduction_band_eV": null}], "formation_energy_with_fermi_level_at_valence_band_top_eV": {"+1": null, "0": 2.11, "-1": 3.61}, "formation_energy_with_fermi_level_in_mid_gap_eV": 1.62, "growth_for_these_energies": {"favours_the_defect": "most", "chemical_potentials_from_elements_at_0_K_eV": {"N": -1.03, "O": -2.11}, "in_equilibrium_with": ["the phases into which the crystal would decompose, in its place", "elemental As", "N₂ gas at 1000 K and 1 bar", "solid As₂O₃ from the Materials Project"]}, "unpaired_electrons": {"+1": null, "0": 1, "-1": 0}, "capture_of_a_carrier": {"charge_before": 0, "captures": "electron", "zero_phonon_line_eV": 2.47, "relaxation_energy_eV": 0.98, "mean_phonon_energy_meV": 62, "huang_rhys_factor": 15.8, "classical_barrier_to_nonradiative_capture_eV": 0.57, "emission_peak_if_radiative_eV": 1.5, "emission_width_at_300_K_eV": 0.63}}, "structure": {"cell": {"a": 6.948, "b": 11.802, "c": 5.835, "beta": 110.27}, "sites": [["Ge", "4e", 0.0034, 0.1766, 0.4376], ["As", "4e", 0.2713, 0.5867, 0.7144], ["As", "4e", 0.3775, 0.1403, -0.0005], ["O", "4e", 0.1661, 0.703, 0.5212], ["O", "4e", 0.1737, 0.2269, 0.8097], ["O", "4e", 0.2173, 0.0172, 0.972], ["O", "4e", 0.4613, 0.1056, 0.7471]], "relaxed_in": "r²SCAN", "starting_structure": "a guess, made by putting other elements into another crystal's structure, and relaxing or resizing it with learned potentials"}, "ground_state": {"method": "r²SCAN", "program": "our DFT code", "energy_above_hull_meV_per_atom": 147, "magnetic_order": "none"}, "notes_on_the_results": {"notes": ["Charges from +1 to −1 were calculated, in a supercell of 84 atoms whose images lie 10.5 Å apart. There, at one mean-value k-point, away from Γ, VASP relaxed eleven defect structures with PBEsol, and then, with r²SCAN, the best at each charge that the defect held. A relaxation stops, often at its first step in the second functional, once it is predicted to gain under 4 meV more in the first or 8 meV in the second, and that gain is counted. One that runs out of steps may have up to 50 meV left. The size correction (after Kumagai and Oba) uses a static permittivity of 7.8 to 16.6 by axis. Of three sites it is on the one that is lowest at a charge of −1, by 0.08 and 0.24 eV in PBEsol. Its other charges were started only there, and on another site its levels may differ. Of the four sites that O has, only three were calculated.", "Aligned by the mean electrostatic potential, HSE06's valence-band top lies 0.36 eV below r²SCAN's, and its conduction-band bottom 0.37 eV above r²SCAN's, whose gap is 3.25 eV with the supercell's settings. Unless it is said below, a deep level stays put while those edges move, so its depth changes by that edge's shift.", "The formation energies and levels are from single points in our DFT code with r²SCAN, at the same k-point, on the structures that VASP relaxed: the perfect cell's and the defect's at charges of +1, 0 and −1, and also as the trapped hole distorts it. The elements' energies are our DFT code's too, as the chemical potentials are. The structures, the spins, the orbitals that decide which states count and the relaxation that follows a capture are VASP's. So are r²SCAN's own gap and band edges above, and the energy by which the perfect crystal traps a carrier, which therefore compares only roughly with the energies here.", "The level (+1/0) isn't settled, since if the localised hole comes out too deep, it comes out too near the valence band. At the level (0/−1) the hole is localised on a single Ge (one with 1 N and 2 O neighbours). Its energy is taken from the orbital that it empties, in the distorted cell with that orbital filled, since r²SCAN would spread it out, and moves with the valence-band top from r²SCAN to HSE06.", "At a charge of −1, it has 1 As at 1.79 Å and 2 Ge at 1.92 to 1.96 Å, where O had 1 As at 1.79 Å and 2 Ge at 1.97 to 2.17 Å. At a charge of +1, it has 2 Ge at 1.82 to 2.06 Å and 1 As at 1.83 Å, where O had 1 As at 1.79 Å and 2 Ge at 1.97 to 2.17 Å, and lies 0.6 Å off the site. At a charge of 0 the defect has the localised hole. 45% of its orbital is on one Ge, with 17% on one N and 15% in all on two O nearby. The Ge's bond to N, of 1.96 Å, shortens by 0.08 Å, and its 2 bonds to O, of 1.99 to 2.04 Å, shorten by between 0.13 and 0.16 Å. The Ge moves 0.27 Å relative to those neighbours.", "These energies put the crystal 147 meV per atom above its competing phases of other formulas, so it is taken as level with them, which narrows the chemical potentials' range or fixes them.", "At a charge of 0 the defect can capture an electron from the conduction-band bottom, which frees 2.47 eV. The atoms then move, by 4.0 amu^½ Å in mass-weighted distance, and give 0.98 eV to phonons, so the emission peaks at 1.50 eV. Of that relaxation, 0.28 eV is the correction for the cell's size, mostly for the ions' polarisation beyond it. The motion and its forces are only those within the cell. By the forces that set off that motion, the phonons' mean energy is 62 meV, and so the Huang–Rhys factor is 16. That makes the band 0.58 eV wide at half its height in the cold, and 0.63 eV at 300 K. The two states' parabolas cross 0.57 eV up, which is the classical barrier to capture without light. Any error in HSE06's gap passes into these energies. Stiff modes rule the phonons' mean energy, so the Huang–Rhys factor is a lower bound. The electron is taken from its band's edge, though by this method it first traps itself in this crystal, by 1.01 eV, which would lower the zero-phonon line by as much. In our tests in GaN, this method's emission peaks were 0.15 to 0.9 eV too low.", "By this method a hole also traps itself in the perfect crystal, by 0.59 eV, so no more than the rest of its depth binds it to the defect.", "N₂ and O₂ are taken as no richer than at 1000 K and 1 bar, and all else is at 0 K. With the Fermi level less than 0.37 eV below the conduction-band bottom its energy is below zero, so it would form until it had pushed the Fermi level back. No growth is in equilibrium with so unstable a crystal. Its own atoms' chemical potentials are on average 0.15 eV higher than those that are used, and one element's may be many times that, which would shift the formation energies, but not the levels.", "Only the nearest neighbours are listed, so longer bonds may be left out. HSE06 often makes so wide a gap too narrow, by a few tenths of an eV or, in the widest, by over 2 eV, so levels may lie further from one edge or both than is given, and one just inside the true gap may be missed. The edges' error also passes into the formation energies of charged states, and of those with a shallow or localised carrier.", "With two or more holes, this defect may have a lower structure than the search found, since the atoms around it can then bond or move in more ways than were tried. So the values that this is likeliest to change aren't given, and the others are for the structures that were found."]}, "run_times": {"this_property": ["Our DFT code, r²SCAN single point (28 atoms, 24 k-points): 35 s on 4 vCPUs (Intel Xeon).", "Our DFT code, HSE06 single point with band energies (28 atoms, 12 k-points, bands at 4 k-points): 1.8 min on 16 vCPUs (AMD EPYC).", "Our DFT code, r²SCAN single point with band energies (28 atoms, 48 k-points, bands at 4 k-points): 14 s on 16 vCPUs (Intel Xeon).", "Our DFT code, r²SCAN DFPT Γ-point phonons, permittivity and Born charges with their ground state (28 atoms, 24 k-points, further k-points of its own for the field's response): 50 s on 16 vCPUs (AMD EPYC).", "pydefect, finite-size charge corrections, 18 runs: 2 to 6 s each on 4 vCPUs, summing to 53 s.", "Our DFT code, r²SCAN single point, 5 runs (84 atoms, 1 k-point): from 30 s to 57 s (spin-polarised) on 4 vCPUs (Intel Xeon), summing to 3.1 min.", "Our DFT code, r²SCAN single point with band energies (28 atoms, 48 k-points, bands at 13 k-points): 35 s on 4 vCPUs (Intel Xeon).", "Its runs, timed or not, include those on the perfect crystal, and any on an element, but not those behind its hull of competing phases."]}}